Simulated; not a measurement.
{"formula": "GdZnAlGe2", "space_group": "P3m1", "property": "band gap", "method": {"name": "HSE06, without phonons or spin–orbit coupling", "program": "dft", "known_error": "In our tests HSE06 closed several narrow gaps, of up to 0.3 eV, and an optical one of 0.75 eV. A zero can also be false where the real crystal has a lower symmetry."}, "notes": ["The remaining notes are on the crystal's structure and ground state.", "r²SCAN can choose the wrong magnetic order in a metal."], "caution": "The crystal's structure or ground state is in some doubt; see the notes after the results.", "values": {"band_gap_eV": 0.0}, "structure": {"cell": {"a": 4.173, "c": 6.869}, "sites": [["Gd", "1a", 0, 0, 0], ["Zn", "1b", "1/3", "2/3", 0.3469], ["Al", "1c", "2/3", "1/3", 0.6175], ["Ge", "1b", "1/3", "2/3", 0.7393], ["Ge", "1c", "2/3", "1/3", 0.2478]], "relaxed_in": "r²SCAN", "starting_structure": "a calculated one from the Materials Project"}, "ground_state": {"method": "r²SCAN", "program": "dft", "energy_above_hull_meV_per_atom": 0, "band_gap_eV": 0.0, "magnetic_order": "antiferromagnetic", "kind_of_order_is_decided_in_this_method": false}, "notes_on_the_results": {"notes": ["The remaining notes are on the crystal's structure and ground state.", "The magnetic order is undecided, since the lowest states are too close to rank with confidence."]}, "run_times": {"this_property": ["HSE06 single point with band energies, 2 runs (10 atoms, 98 k-points, bands at 2 k-points, spin-polarised): 62 s to 2.7 min each on 16 vCPUs.", "PBEsol+U single point, 2 runs (10 atoms, 36 k-points, spin-polarised): 8 to 17 s each on 4 vCPUs (Intel Xeon).", "PBEsol+U search for the lowest filling of the orbitals (10 atoms, 36 k-points, spin-polarised, light settings): 9 s on 4 vCPUs (Intel Xeon).", "Together these used 61 vCPU-minutes."]}}